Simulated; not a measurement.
{"formula": "CsPbBr3", "space_group": "Pnma", "property": "the elastic constants, and the bulk, shear and Young's moduli", "method": {"name": "small strains, starting from the crystal as relaxed in AM05", "program": "VASP 6.6.1", "run_in": "AM05", "as_run": ["VASP strained the relaxed crystal, in AM05."], "in_general": "The cell is strained slightly along each independent direction, its atoms are relaxed, and the elastic constants are read from the stresses, in the ground state's own method and magnetic order. The moduli are Hill's means for a dense polycrystal at 0 K. They say how a perfect crystal gives at first, and nothing of when it yields or breaks. Our DFT code, VASP or ABINIT gives the forces and stresses, and our own scripts fit the constants to them. Outside our DFT code they also relax the atoms, and they correct VASP's stress for its cutoff."}, "notes": ["VASP strained the relaxed crystal, in AM05."], "structure": {"cell": {"a": 8.436, "b": 11.767, "c": 8.181}, "sites": [["Cs", "4c", 0.0561, 0.25, 0.4842], ["Pb", "4a", 0, 0, 0], ["Br", "4c", 0.4861, 0.25, 0.5698], ["Br", "8d", 0.2087, 0.5367, 0.7064]], "relaxed_in": "AM05", "starting_structure": "a measured one from the Crystallography Open Database"}, "values": {"bulk_modulus_in_GPa": 17, "shear_modulus_in_GPa": 7, "Young's_modulus_in_GPa": 18}, "notes_on_the_results": {"notes": ["Elastic constants in GPa (atoms relaxed under strains of about 1%, x along a and y in the plane of a and b): C₁₁ = 27.2, C₁₂ = 9.6, C₁₃ = 16.2, C₂₂ = 33.7, C₂₃ = 11.2, C₃₃ = 21.2, C₄₄ = 5.2, C₅₅ = 12.0, C₆₆ = 6.1.", "A polycrystal, by Hill's mean: bulk modulus 17.2 GPa, shear modulus 7.0 GPa, Young's modulus 18.4 GPa, Poisson's ratio 0.32."]}, "run_times": {"this_calculation": ["The learned potential PET-OMat, finite-difference Hessian to precondition DFT's relaxation, 7 runs (20 atoms): 9 to 10 s each on 4 vCPUs (AMD EPYC), summing to 69 s.", "VASP, AM05 relaxation in a fixed cell for the elastic constants, 7 runs (20 atoms, 24 k-points): from 2.4 min (2 steps) to 12 min (3 steps) on 32 vCPUs, summing to 38 min.", "Together these used 21 vCPU-hours."]}}